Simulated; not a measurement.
{"formula": "Hf6GeAs3P2", "space_group": "C2/m", "property": "electric field gradients and quadrupole couplings", "method": {"name": "r²SCAN", "program": "dft", "known_error": "In our tests on 74 crystals, 83 quadrupole couplings of various elements lay typically 10% from the measured ones, and within 25% four times in five, though small ones can be far off."}, "notes": ["The gradients are for atoms at rest. Vzz is the tensor's principal value of largest size. A coupling is the size of eQVzz/h, for the isotope's tabulated quadrupole moment Q (Stone, IAEA, INDC(NDS)-0833, 2021). A site's number counts its element's sites in the structure's order.", "Spin–orbit coupling is left out, which can move the gradients at and beside Hf. In our tests it moved some heavy elements' by next to nothing, and Bi's in Bi₂Se₃ by over half."], "caution": "Some of these results are doubtful; see the notes after them.", "values": {"sites": {"Hf1": {"Vzz_1e21_V_per_m2": -2.03, "asymmetry": 0.72, "isotope": "177Hf", "quadrupole_coupling_size_MHz": 166, "highest_NQR_line_MHz": 33.6}, "Hf2": {"Vzz_1e21_V_per_m2": 0.77, "asymmetry": 0.93, "isotope": "177Hf", "quadrupole_coupling_size_MHz": 62.7, "highest_NQR_line_MHz": 12.2}, "Hf3": {"Vzz_1e21_V_per_m2": 4.61, "asymmetry": 0.18, "isotope": "177Hf", "quadrupole_coupling_size_MHz": 376, "highest_NQR_line_MHz": 80.2}, "Ge": {"Vzz_1e21_V_per_m2": 1.56, "asymmetry": 0.23, "isotope": "73Ge", "quadrupole_coupling_size_MHz": 7.39, "highest_NQR_line_MHz": 1.23}, "As1": {"Vzz_1e21_V_per_m2": 3.01, "asymmetry": 0.13, "Vzz_axis": "towards a neighbouring Hf", "isotope": "75As", "quadrupole_coupling_size_MHz": 22.7, "highest_NQR_line_MHz": 11.4}, "As2": {"Vzz_1e21_V_per_m2": -1.43, "asymmetry": 0.15, "Vzz_axis": "towards a neighbouring Hf", "isotope": "75As", "quadrupole_coupling_size_MHz": 10.8, "highest_NQR_line_MHz": 5.4}, "P": {"Vzz_1e21_V_per_m2": -0.21, "asymmetry": 0.03}}}, "structure": {"cell": {"a": 16.524, "b": 3.767, "c": 7.577, "beta": 103.75}, "sites": [["Hf", "4i", 0.1683, 0, 0.1014], ["Hf", "4i", 0.1735, 0, 0.5697], ["Hf", "4i", 0.4932, 0, 0.7492], ["Ge", "2a", 0, 0, 0], ["As", "2c", 0, 0, 0.5], ["As", "4i", 0.336, 0, 0.1679], ["P", "4i", 0.3331, 0, 0.6665]], "relaxed_in": "r²SCAN", "starting_structure": "a calculated one from the Alexandria database"}, "ground_state": {"method": "r²SCAN", "program": "dft", "energy_above_hull_meV_per_atom": 80, "magnetic_order": "none"}, "notes_on_the_results": {"notes": ["At As2, a coarser mesh of k-points changes the gradient by 7%.", "By Löwdin's projections, As1's p orbital along the axis of Vzz holds 1.30 electrons, and the two across it 1.31 each on average; As2's p orbital along the axis of Vzz holds 1.32 electrons, and the two across it 1.31 each on average. These counts move charge from anions to cations, so they compare only between sites with like neighbours, and to about 0.03 electron. In our tests an imbalance of under 0.2 electron followed the gradient poorly.", "At Hf1, Hf2, Hf3, Ge and P, a coarser mesh of k-points may change the gradient by up to a quarter, or by 0.04 × 10²¹ V/m² where it is small.", "Where the asymmetry is near 1, Vzz's sign and axis say little."]}, "run_times": {"this_property": ["r²SCAN single point with electric field gradients, 2 runs (12 atoms): 22 s (450 k-points) and 43 s (972 k-points) on 16 vCPUs (Intel Xeon).", "r²SCAN single point (12 atoms, 450 k-points): 33 s on 16 vCPUs (Intel Xeon).", "Together these used 26 vCPU-minutes."]}}